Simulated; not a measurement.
{"formula": "ZnGaAlO4", "space_group": "Imma", "property": "effective masses", "method": {"name": "r²SCAN without spin–orbit coupling or phonons, as the bare bands' conductivity masses, averaged over each edge's carriers at 300 K", "program": "The DFT code and BoltzTraP2 26.3.1", "known_error": "In our tests against HSE06 with spin–orbit coupling, r²SCAN's mean masses were 8% off for the electrons of 12 semiconductors and 13% off for the holes of nine, which were mostly too light."}, "notes": ["A carrier's mass is the harmonic mean over directions.", "The distance to the next band is the least at one k-point, among the states within 0.1 eV of the edge.", "Coordinates of k are in the reciprocal axes of the conventional cell.", "The remaining notes are on the crystal's structure and ground state.", "The gap in r²SCAN is typically 20 to 30% too narrow, by our tests."], "values": {"electron_mass_mₑ": 0.32, "electron_masses_by_direction_mₑ": {"along b": 0.31, "along c": 0.32, "along a": 0.33}, "electron_density_of_states_mass_mₑ": 0.32, "effective_density_of_conduction_states_at_300_K_per_cm3": 4.4e+18, "conduction_bottom_at": "Γ", "distance_to_the_next_conduction_band_eV": 3.04, "hole_mass_mₑ": 2.1, "hole_masses_by_direction_mₑ": {"along b": 1.4, "along c": 2.6, "along a": 2.6}, "hole_density_of_states_mass_mₑ": 6.6, "effective_density_of_valence_states_at_300_K_per_cm3": 4.3e+20, "valence_top_at": "near k = (0.49, 0, 0)", "distance_to_the_next_valence_band_eV": 0.0}, "structure": {"cell": {"a": 5.76, "b": 5.835, "c": 8.22}, "sites": [["Zn", "4e", 0, 0.25, 0.6266], ["Ga", "4a", 0, 0, 0], ["Al", "4c", 0.25, 0.25, 0.25], ["O", "8h", 0, 0.0309, 0.2414], ["O", "8i", 0.2298, 0.25, 0.0176]], "relaxed_in": "r²SCAN", "starting_structure": "a calculated one from the Alexandria database"}, "ground_state": {"method": "r²SCAN", "program": "dft", "energy_above_hull_meV_per_atom": 7, "magnetic_order": "none"}, "run_times": {"this_property": ["r²SCAN single point with band energies, 2 runs (14 atoms, 4×4×4 k-mesh): 4 s (bands at 1 k-point) and 21 s (bands at 64 k-points) on 4 vCPUs.", "r²SCAN single point with band energies, 5 runs (14 atoms, 4×4×4 k-mesh): from 4 s (bands at 193 k-points) to 11 s (bands at 288 k-points) on 16 vCPUs, summing to 37 s.", "BoltzTraP2, band interpolation and Boltzmann transport (14 atoms, 8 bands, 766 irreducible k-points): 35 s on 4 vCPUs (Intel Xeon).", "Together these used 14 vCPU-minutes."]}}